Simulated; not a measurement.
{"formula": "Mn2Pd3In", "space_group": "Cmmm", "property": "electric field gradients and quadrupole couplings", "method": {"name": "r²SCAN", "program": "our DFT code", "known_error": "In our tests on 74 crystals, none a known magnet or with a U, 83 quadrupole couplings lay typically 10% from the measured ones, but small ones can be far off, and in four salts with nearly degenerate d orbitals Fe's Mössbauer splittings were mostly 1.6 to 3 times too large."}, "notes": ["The gradients are for atoms at rest. Vzz is the tensor's principal value of largest size. A coupling is the size of eQVzz/h, for the isotope's tabulated quadrupole moment Q (Stone, IAEA, INDC(NDS)-0833, 2021). A site's number counts its element's sites in the structure's order.", "Spin–orbit coupling is left out, which can move the gradients at and beside In. In our tests it moved some heavy elements' by next to nothing, and Bi's in Bi₂Se₃ by over half.", "The gradients are those of the magnetic state, whose order, uneven filling of the orbitals or slight distortion can give a site a gradient or an asymmetry that the structure's symmetry forbids. Where it makes a site's atoms differ, the largest is given. An NQR line leaves out the hyperfine field of that order, which would split it.", "The remaining notes are on the crystal's structure and ground state.", "r²SCAN can give a metal moments that are too large, or that the real one lacks, and can choose the wrong order.", "r²SCAN's large moments on Mn made several metals' volumes over 5% too large in our tests."], "caution": "Some of these results are doubtful; see the notes after them.", "values": {"sites": {"Mn": {"Vzz_1e21_V_per_m2": -1.9, "asymmetry": 0.57, "isotope": "55Mn", "quadrupole_coupling_size_MHz": 15.2, "highest_NQR_line_MHz": 4.32}, "Pd1": {"Vzz_1e21_V_per_m2": -4.03, "asymmetry": 0.76, "isotope": "105Pd", "quadrupole_coupling_size_MHz": 64.3, "highest_NQR_line_MHz": 17.7}, "Pd2": {"Vzz_1e21_V_per_m2": 3.44, "asymmetry": 0.13, "isotope": "105Pd", "quadrupole_coupling_size_MHz": 54.9, "highest_NQR_line_MHz": 16.4}, "In": {"Vzz_1e21_V_per_m2": -0.93, "asymmetry": 0.37, "Vzz_axis": "along c", "isotope": "115In", "quadrupole_coupling_size_MHz": 17.4, "highest_NQR_line_MHz": 2.86}}}, "structure": {"cell": {"a": 4.109, "b": 12.45, "c": 3.681}, "sites": [["Mn", "4i", 0, 0.3273, 0], ["Pd", "2c", 0.5, 0, 0.5], ["Pd", "4j", 0, 0.1699, 0.5], ["In", "2a", 0, 0, 0]], "relaxed_in": "r²SCAN", "starting_structure": "a calculated one from the Alexandria database"}, "ground_state": {"method": "r²SCAN", "program": "our DFT code", "energy_above_hull_meV_per_atom": 23, "magnetic_order": "antiferromagnetic"}, "notes_on_the_results": {"notes": ["By Löwdin's projections, In's p orbital along the axis of Vzz holds 0.78 electrons, and the two across it 0.86 each on average. These counts move charge from anions to cations, so they compare only between sites with like neighbours, and to about 0.03 electron. In our tests an imbalance of under 0.2 electron followed the gradient poorly.", "The gradient at Pd1 and Pd2 is what is left of large parts that cancel. In our repeats of gradients over 0.3 × 10²¹ V/m² that passed our other checks, our DFT code's and VASP's sizes differed by over a quarter at 3 of 36 sites of Pd and 12 of 55 of Pt.", "At Mn, Pd1 and Pd2, a coarser mesh of k-points may change the gradient by up to a quarter, or by 0.04 × 10²¹ V/m² where it is small."]}, "run_times": {"this_property": ["Our DFT code, r²SCAN single point with electric field gradients, 2 runs (6 atoms, spin-polarised): 55 s (1,944 k-points) and 1.9 min (4,200 k-points) on 16 vCPUs (AMD EPYC).", "Our DFT code, r²SCAN single point (6 atoms, 864 k-points, spin-polarised): 3.6 min on 4 vCPUs (Intel Xeon).", "Together these used 59 vCPU-minutes."]}}